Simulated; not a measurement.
{"material": "amorphous Si₇₂Y₁₈Al₁₀ oxide", "nominal_atomic_percent": {"Al": 3.5, "O": 65.03, "Si": 25.17, "Y": 6.29}, "how_its_cells_were_made": "The learned potential PET-MAD-S 1.6 cooled 6 melts of about 101 atoms (starting temperature 4000 to 4300 K) at 88 to 95 K/ps, with its pressure corrected to DFT's, to 45% of their starting temperature, and then to 300 K in a few ps. VASP, in r²SCAN+rVV10 without spin, then relaxed each glass's atoms and volume at 0 K. Springs kept the hot anions from pairing. So fast a quench leaves more disorder than a real glass has, and the composition may really crystallise or unmix.", "cell": "Number 3 of 6. One cell's values scatter about the glass's.", "atoms_in_the_cell": {"Al": 4, "O": 65, "Si": 25, "Y": 6}, "structure": {"method": "A learned potential's quench, last relaxed in r²SCAN+rVV10 by our DFT code.", "cubic_cell_side_angstrom": 11.137, "positions_angstrom": {"Al": [[4.64, 3.04, 2.08], [8.29, 1.11, 7.99], [6.94, 7.97, 1.73], [0.5, 8.28, 9.97]], "O": [[4.66, 3.21, 9.55], [5.75, 0.37, 0.46], [5.1, 1.11, 7.89], [2.92, 2.46, 7.73], [11.03, 7.66, 2.94], [1.23, 4.28, 1.75], [1.42, 8.19, 4.87], [5.68, 10.16, 9.45], [2.16, 8.46, 10.61], [3.0, 5.76, 0.59], [2.29, 6.35, 3.16], [0.04, 2.69, 8.25], [10.48, 2.91, 5.69], [6.67, 9.29, 2.85], [1.02, 10.57, 0.73], [10.22, 0.56, 2.15], [10.24, 4.96, 7.51], [5.56, 4.22, 1.18], [7.78, 4.62, 2.44], [7.44, 0.3, 4.33], [6.45, 2.45, 5.6], [6.18, 4.15, 7.62], [3.59, 10.3, 0.79], [9.82, 0.31, 7.7], [4.22, 3.98, 5.92], [8.63, 2.69, 7.34], [0.72, 9.63, 7.11], [9.51, 3.06, 10.2], [9.32, 6.5, 9.45], [3.55, 0.93, 9.98], [0.13, 10.51, 4.74], [8.77, 8.24, 1.75], [7.25, 6.4, 0.67], [5.91, 6.58, 2.63], [10.12, 5.78, 1.54], [10.7, 9.65, 9.42], [7.78, 2.45, 0.84], [0.3, 4.73, 9.87], [7.21, 10.77, 7.4], [5.15, 10.42, 4.69], [8.23, 2.4, 3.55], [4.69, 9.72, 7.14], [0.71, 6.94, 8.87], [7.37, 9.06, 5.39], [0.8, 2.22, 3.77], [2.71, 10.26, 5.53], [10.03, 3.27, 1.96], [9.33, 9.01, 7.16], [4.22, 7.98, 5.18], [3.6, 1.81, 1.3], [6.32, 8.7, 0.22], [11.08, 4.74, 3.92], [10.84, 8.06, 0.37], [3.61, 4.28, 2.86], [2.19, 8.73, 2.24], [6.3, 5.09, 5.09], [8.08, 10.46, 10.74], [1.73, 3.94, 5.76], [0.82, 2.24, 10.8], [7.48, 1.55, 9.45], [7.14, 4.14, 9.99], [5.64, 2.1, 3.13], [6.98, 8.15, 7.92], [5.25, 5.85, 9.46], [2.83, 5.09, 7.91]], "Si": [[1.46, 7.78, 3.32], [10.12, 7.38, 1.64], [4.15, 9.52, 5.6], [6.51, 10.25, 10.85], [8.41, 3.18, 2.13], [1.2, 9.67, 5.56], [6.64, 9.97, 4.26], [10.08, 3.34, 7.23], [5.87, 3.92, 6.06], [10.44, 9.99, 7.85], [5.75, 4.34, 9.16], [4.14, 0.6, 0.34], [5.6, 10.72, 7.98], [7.95, 2.77, 10.38], [4.01, 1.92, 8.79], [2.58, 5.19, 1.99], [10.88, 4.6, 2.32], [11.09, 3.12, 9.82], [2.21, 9.48, 0.78], [6.55, 5.37, 1.68], [7.74, 9.13, 6.96], [0.57, 3.48, 4.76], [6.8, 1.82, 4.16], [2.89, 3.88, 6.89], [10.63, 5.8, 8.89]], "Y": [[2.96, 6.26, 9.67], [4.58, 6.08, 4.35], [9.88, 10.2, 0.63], [1.04, 1.55, 1.61], [7.24, 7.02, 9.71], [10.02, 0.93, 4.21]]}}, "density": {"method": "The volume that VASP's r²SCAN+rVV10 gave after the learned potential's quench.", "known_error": "It was 4% from the measured density (root mean square) in 45 oxide glasses and dense films.", "g_per_cm3": 2.87}, "thermal_conductivity": {"method": "Calculated by the harmonic theory of Allen and Feldman, in r²SCAN+rVV10 without spin, by our plane-wave PAW DFT code. That relaxed the cell's atoms again at its volume, to 0.003 eV/Å, and found its force constants by perturbation theory, at 500 eV and Γ. They were interpolated to 4×4×4 wavevectors, with the long-ranged forces of the Born charges. A mode's diffusivity sums its couplings to the others by the heat flux, and we gave that sum's delta function a Gaussian's standard deviation of 1.4 meV, which is four spacings of the lower half of the modes. The modes have Bose–Einstein statistics, and the structure is frozen at every temperature. Anharmonicity, the long free paths of sound waves, any electrons' heat and a film's interfaces are left out.", "known_error": "It usually reads low, and it failed its check on films. For about 55 bulk oxide glasses at room temperature, it gave a median 0.8 of the measured value, and 0.65 to 1.1 for eight in ten. About a quarter of those were measured as diffusivities, which we multiplied by our own heat capacities. For 19 oxide and nitride films the median was 0.8 too, but that range was 0.5 to 1.6, and it predicted the changes between one laboratory's films no better than assuming none. In–Zn and In–Ga–Zn oxides read 0.45 to 0.75, and no oxide of Hf or Zr could be checked. Other temperatures are nearly unchecked, and the cold values can be much lower still, as Si₃N₄'s was at 100 K.", "at_300_k_w_per_m_k": 0.79, "along_x_y_and_z_at_300_k_w_per_m_k": [0.769, 0.758, 0.843], "by_temperature_w_per_m_k": {"100 K": 0.394, "150 K": 0.545, "200 K": 0.652, "250 K": 0.73, "300 K": 0.79, "400 K": 0.873, "500 K": 0.926, "600 K": 0.961}, "notes_on_the_results": {"cautions": ["It had an imaginary mode of 8.4 cm⁻¹ at Γ, and was pushed along that and relaxed again."]}}, "dielectric_response": {"method": "Perturbation theory in r²SCAN+rVV10 by our DFT code, on a shifted 2×2×2 mesh, with the ions' part from the harmonic modes at Γ. One soft mode can dominate that part in a cell.", "known_error": "These weren't themselves checked against measurements. In 356 oxide cells both constants were a median 2% above those of a method in VASP, whose static constant erred by about 25% against measured oxides. That one was 1.6 to 1.8 times too high for five of nine films with much La or Zr, and only 0.4 to 0.6 of the four highest measured constants, those of Nb₂O₅, SrTa₂O₆, LaLuO₃ and a bismuth borate.", "electronic_dielectric_constant": 2.51, "static_dielectric_constant": 6.75, "mean_born_charges_e": {"Al": 2.72, "O": -1.74, "Si": 3.22, "Y": 3.57}}, "run_times": ["r²SCAN+rVV10 relaxation, perturbation theory with a field and Allen–Feldman sums in our DFT code (100 atoms): 790 s on 16 vCPUs (AMD EPYC)."]}